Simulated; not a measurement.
{"subject": "a clean grain boundary", "material": "Ta (bcc)", "boundary": "Σ57 (558)[1-10] symmetric tilt boundary", "method": "Plane-wave PAW DFT in our DFT code, at 0 K, without vibrations or spin–orbit coupling. The cell is a periodic bicrystal of 88 atoms, with two equivalent boundaries about 14 Å apart. r²SCAN relaxed its atoms (to 0.01 eV/Å, from a shaken start in place of the program's test for saddles) and its third vector, with the other two held at r²SCAN's bulk lattice. The boundary's energy is the bicrystal's excess over the perfect crystal, on the same k-points in the plane. The work of separation is the energy to part one boundary into two faces in the same repeat, so it has no plastic work and no larger reconstruction. The faces are as the cut leaves them, and may keep part of the boundary. r²SCAN relaxed the faces on a coarser mesh, and their energy is on the bicrystal's. The values in PBEsol and RPBE are single points on r²SCAN's structures, scaled evenly to each method's own bulk volume. The bicrystal's mesh has 54 k-points, a Gaussian smearing of 0.15 eV is extrapolated to none, and the smooth cutoff's middle is 450 eV in r²SCAN, 450 eV in PBEsol and 450 eV in RPBE. The search for lower electronic states was on for these energies.", "search": "Potentials only proposed the structures. 3,116 trials, many with annealing, varied the grains' slide and the boundary's number of atoms, in repeats of up to 2 coincidence cells. Most ran on the learned potential NEP89, and the learned potential PET-MAD ranked the best. The first two searches, which were independent, ended on the same energy. r²SCAN relaxed 4 candidates, and this is the lowest that ended soundly, or the simplest within 0.003 J/m² plus 0.7% of it. The cut is the weakest that the potential found among 78 flat and wavy ones, with the two weakest compared in r²SCAN.", "lab_check": "This sort missed its lab check, of clean boundaries in metals. The median of three of our higher-energy boundaries stood for a polycrystal. The energies were measured hot, and ours are at 0 K. Works of separation are unchecked.", "our_tests": "These are of samples from all our crystals. Of 62 boundaries searched again, about three times as long and from other seeds, 4 fell by 3 to 5% in energy and no other by over 1%. In 30, grains 1.7 times as thick changed the energy by 1.3% on average (at most 6.5%), and the excess volume by 0.03 Å (10% of its mean). Relaxing 13 again, with no symmetry and the program's own tolerances and test for saddles, left 12 within 0.5%, while one grain of the other transformed. On six, VASP's r²SCAN was within 3% of our DFT code's in the work of separation, and in the energy within 4%, or 0.003 J/m² for a twin of 0.02.", "doubts": ["Some of these results are doubtful; see the notes after them."], "geometry": {"relation": "The upper grain is the lower one turned by 180° about the boundary's normal.", "disorientation_deg": 61.1, "lower_grain's_directions": {"x": "[1-10]", "y": "[44-5]"}, "r²SCAN_lattice_constants_A": [3.305, 3.305, 3.305], "in_series": ["symmetric tilt about [1-10], at 83.0° (the tilt angle, which is 0° on (001))"]}, "boundary_energy_J_m2": {"r²SCAN": 1.055, "PBEsol": 1.081, "RPBE": 0.988}, "work_of_separation_J_m2": {"r²SCAN": 4.84, "PBEsol": 4.91, "RPBE": 4.16}, "agreement": "The methods agree on the sign of the boundary's energy, and span 9% of r²SCAN's value. The methods agree on the sign of the work of separation, and span 15% of r²SCAN's value.", "r²SCAN_plain_faces": {"about": "r²SCAN relaxed the perfect crystal's slab, 14 Å thick or more and in its smallest repeat, at the flat cut on this plane that the potential found weakest. Where the grains' planes differ, it's the mean of their two slabs. The work to those faces is the work of that cleaving less the boundary's energy.", "work_of_cleaving_the_perfect_crystal_J_m2": 5.89, "work_of_separation_to_those_faces_J_m2": 4.83}, "r²SCAN_form": {"about": "A bond joins atoms within 3.99 Å. An atom is disturbed if its nearest shells, of twelve or more atoms, lie, as a root mean square, over a tenth of the shortest bond from their places in either grain. A hole's radius is the distance from its middle to the nearest nucleus. Counts are for one boundary.", "excess_volume_A3_per_A2": 0.06, "repeat_in_coincidence_cells": 1, "repeat's_area_A2": 58.3, "the_boundary's_plane_is": "no mirror or glide plane", "disturbed_atoms_per_nm2": 24.0, "net_bonds_missing_per_nm2": 0.0, "bonds_cut_in_separation_per_nm2": 61.7, "shortest_distances_A": {"bicrystal": {"Ta–Ta": 2.56}, "bulk": {"Ta–Ta": 2.86}}, "roomiest_hole's_radius_A": {"bicrystal": 2.07, "bulk": 1.85}}, "r²SCAN_sites": {"about": "The 12 most disturbed of the boundary's unlike sites, and then the bulk's.", "columns": ["element", "height_over_the_boundary_A", "in_each_repeat", "bonds", "shortest_bond_A", "mean_bond_A", "voronoi_volume_A3", "bader_charge_e"], "rows": [["Ta", -0.34, 1, 13, 2.56, 3.05, 17.3, -0.24], ["Ta", 0.18, 1, 15, 2.7, 3.19, 19.7, 0.04], ["Ta", -2.77, 1, 12, 2.56, 2.92, 16.7, -0.27], ["Ta", 1.21, 1, 13, 2.68, 2.97, 17.4, -0.02], ["Ta", 1.24, 1, 14, 2.8, 3.05, 18.2, 0.04], ["Ta", 1.28, 1, 14, 2.82, 3.07, 18.5, 0.06], ["Ta", -0.15, 1, 14, 2.7, 3.1, 18.5, -0.01], ["Ta", 1.35, 1, 15, 2.84, 3.16, 19.5, 0.17], ["Ta", -1.76, 1, 14, 2.72, 3.11, 19.4, 0.11], ["Ta", -1.41, 1, 14, 2.68, 3.05, 17.9, 0.01], ["Ta", -3.35, 1, 16, 2.77, 3.23, 19.5, 0.08], ["Ta", 2.28, 1, 14, 2.62, 3.06, 17.5, -0.15], ["Ta", "bulk", null, 14, 2.86, 3.05, 18.0, 0.0]]}, "r²SCAN_other_forms": [{"repeat_in_coincidence_cells": 1, "boundary_energy_J_m2": 1.096, "excess_volume_A3_per_A2": 0.06}, {"repeat_in_coincidence_cells": 2, "boundary_energy_J_m2": 1.096, "excess_volume_A3_per_A2": 0.1}], "r²SCAN_structure": {"about": "The relaxed bicrystal, in Cartesian Å. One boundary lies at z = 13.68, and the other at about 0.", "cell": [[4.674, 0.0, 0.0], [-2.337, 12.475, 0.0], [0.0, 0.0, 27.355]], "atoms": ["Ta 0.00 5.38 0.18", "Ta 0.00 8.08 1.21", "Ta 0.00 10.91 1.24", "Ta 2.34 1.25 1.28", "Ta 2.34 4.09 1.35", "Ta 2.34 6.88 2.28", "Ta 2.34 9.76 2.61", "Ta 0.00 0.15 2.66", "Ta 0.00 2.98 2.73", "Ta 0.00 5.77 3.28", "Ta 0.00 8.65 3.86", "Ta 0.00 11.53 3.96", "Ta 2.34 1.90 4.05", "Ta 2.34 4.69 4.42", "Ta 2.34 7.53 5.02", "Ta 2.34 10.41 5.28", "Ta 0.00 0.80 5.38", "Ta 0.00 3.62 5.59", "Ta 0.00 6.45 6.16", "Ta 0.00 9.28 6.56", "Ta 0.00 12.14 6.69", "Ta 2.34 2.52 6.83", "Ta 2.34 5.39 7.32", "Ta 2.34 8.18 7.82", "Ta 2.34 11.02 8.01", "Ta 0.00 1.38 8.12", "Ta 0.00 4.24 8.35", "Ta 0.00 7.13 9.05", "Ta 0.00 9.92 9.36", "Ta 2.34 0.27 9.43", "Ta 2.34 3.13 9.60", "Ta 2.34 6.14 10.32", "Ta 2.34 8.90 10.67", "Ta 2.34 11.67 10.78", "Ta 0.00 1.98 10.86", "Ta 0.00 4.77 10.91", "Ta 0.00 7.89 11.91", "Ta 0.00 10.67 12.13", "Ta 2.34 0.97 12.15", "Ta 2.34 3.85 12.27", "Ta 0.00 5.58 13.34", "Ta 2.34 9.77 13.53", "Ta 0.00 0.03 13.53", "Ta 0.00 2.79 13.55", "Ta 2.34 7.09 13.86", "Ta 2.34 4.40 14.89", "Ta 2.34 1.57 14.91", "Ta 0.00 11.22 14.96", "Ta 0.00 8.38 15.03", "Ta 0.00 5.59 15.96", "Ta 0.00 2.71 16.29", "Ta 2.34 12.33 16.34", "Ta 2.34 9.50 16.41", "Ta 2.34 6.71 16.96", "Ta 2.34 3.82 17.54", "Ta 2.34 0.94 17.64", "Ta 0.00 10.58 17.73", "Ta 0.00 7.78 18.10", "Ta 0.00 4.94 18.70", "Ta 0.00 2.06 18.96", "Ta 2.34 11.68 19.06", "Ta 2.34 8.86 19.27", "Ta 2.34 6.03 19.84", "Ta 2.34 3.19 20.24", "Ta 2.34 0.33 20.36", "Ta 0.00 9.96 20.51", "Ta 0.00 7.09 21.00", "Ta 0.00 4.30 21.49", "Ta 0.00 1.45 21.69", "Ta 2.34 11.09 21.80", "Ta 2.34 8.23 22.03", "Ta 2.34 5.34 22.73", "Ta 2.34 2.56 23.04", "Ta 0.00 12.21 23.10", "Ta 0.00 9.35 23.28", "Ta 0.00 6.34 24.00", "Ta 0.00 3.57 24.35", "Ta 0.00 0.81 24.45", "Ta 2.34 10.50 24.54", "Ta 2.34 7.71 24.58", "Ta 2.34 4.58 25.59", "Ta 2.34 1.81 25.81", "Ta 0.00 11.51 25.83", "Ta 0.00 8.63 25.94", "Ta 2.34 6.90 27.02", "Ta 0.00 2.70 27.20", "Ta 2.34 12.44 27.21", "Ta 2.34 9.68 27.23"]}, "notes_on_the_results": {"doubts": ["The grains are distorted even in their middles (an atom's neighbours lie up to 0.18 Å from their places), so the two boundaries interact. ", "Its other forms may differ from it only in their grains' thickness.", "In r²SCAN the cleaved cell is spin-polarised."]}, "run_times": ["search for the boundary's low forms, on the learned potential NEP89 (in LAMMPS) and the learned potential PET-MAD, 2 runs: 812 to 898 s each on 16 vCPUs (AMD EPYC).", "r²SCAN relaxation of the bulk, in our DFT code (1 atoms): 16 s on 16 vCPUs (AMD EPYC).", "r²SCAN relaxation of one form of the boundary, with single points of it and of the perfect crystal, in our DFT code, 3 runs (82 to 88 atoms): 853 to 1,207 s each on 16 vCPUs (Intel Xeon).", "r²SCAN relaxation of one form of the boundary, with single points of it and of the perfect crystal, in our DFT code (158 atoms): 1,557 s on 32 vCPUs (Intel Xeon).", "r²SCAN single points of the bicrystal and the perfect crystal, in our DFT code, 3 runs (82 to 158 atoms): 67 to 152 s each on one H100.", "search for the weakest cut, on the learned potential PET-MAD (88 atoms): 61 s on 16 vCPUs (AMD EPYC).", "r²SCAN relaxation and single point of the cleaved cell, in our DFT code, 3 runs (46 to 88 atoms): 216 to 394 s each on one H100.", "PBEsol relaxation of the bulk, in our DFT code (1 atoms): 15 s on 16 vCPUs (AMD EPYC).", "PBEsol single points of the bicrystal and the perfect crystal, in our DFT code (88 atoms): 38 s on one H100.", "PBEsol single point of the cleaved cell, in our DFT code (88 atoms): 39 s on one H100.", "RPBE relaxation of the bulk, in our DFT code (1 atoms): 19 s on 16 vCPUs (AMD EPYC).", "RPBE single points of the bicrystal and the perfect crystal, in our DFT code (88 atoms): 43 s on one H100.", "RPBE single point of the cleaved cell, in our DFT code (88 atoms): 49 s on one H100.", "search for the perfect crystal's weakest flat cut, on the learned potential PET-MAD (46 atoms): 49 s on 8 vCPUs (AMD EPYC)."]}